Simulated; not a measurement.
{"material": "amorphous SiO₂/largely crystalline HfO₂ with an oxide layer of 50% Ga and 50% Lu", "family": "dipole layers between amorphous silica and largely crystalline hafnia", "design": {"dopant": "Ga", "codopant": "Lu", "share": 50}, "added_cations_1e14_per_cm2": {"Ga": 3.63, "Lu": 3.63}, "method": "Learned potentials made this structure. NEP89 quenched the two films, and PET-MAD relaxed them, and then, with every mass set to 25 u, melted the middle of the stack at 5000 K, held it at 3200 K for 4.5 ps, cooled it to 1400 K in 9 ps and then to 100 K, and relaxed it. r²SCAN at 500 eV (PAW, Γ point, dipole correction) then relaxed it for up to 12 steps, towards 0.12 eV/Å. Atoms tagged 0 stayed where the potentials put them, and those tagged 2 moved as one body. The undoped stacks' and crystalline oxides' values were calculated beforehand in the DFT code, with the same PAW files. A threshold shift is the vacuum step of a blank, which is the same stack with a layer of HfO₂, less this stack's.", "check_against_measurements": "This method missed its check: for six elements, differences between mean shifts were 0.32 V off, where 0.25 was allowed and predicting no change gives 0.44. That supports a large change's direction, and not its size. The other quantities are unchecked. No measured shift was compared for Ga. No measured shift was compared for Lu.", "limits": "There is no silicon channel, gate metal or fixed charge, and the layer was put at the interface by hand. The potentials have no explicit long-range electrostatics. PET-MAD's energies favour large dipoles more than r²SCAN's do, so it probably exaggerates differences between layers. The slab's free faces can set its gap. The melt's height is fixed by an assumed volume for each oxide, which the added thickness mostly repeats.", "note": "This is one small glass. Its step scatters from glass to glass by 0.6 to 1.2 V, depending on the layer, so only the mean of many is a prediction. A state's shares are as the DFT code divides it among the atoms, and another division would give other shares.", "zero_of_the_shifts": "The blank only adds HfO₂ to HfO₂, which should shift nothing, yet its vacuum step lies 0.26 ± 0.05 V from that of the stack with no layer, for an unknown cause. So the zero of these shifts is unsure by about that much, and those from the blank were mostly more negative than the measured ones.", "threshold_shift_of_all_cells_V": {"mean": 0.022, "standard_error": 0.071, "cells": 127, "mean_from_the_stack_with_no_layer": 0.288}, "r2SCAN": {"vacuum_step_hafnia_less_silica_eV": -2.421, "slab_gap_eV": 3.444, "highest_filled_state_shares": {"O": 0.89, "Si": 0.01, "Hf": 0.02, "Lu": 0.08, "Ga": 0.01}, "lowest_empty_state_shares": {"O": 0.4, "Si": 0.0, "Hf": 0.6, "Lu": 0.0, "Ga": 0.0}, "threshold_shift_V": 0.599, "largest_force_left_eV_per_angstrom": 0.277, "dopants": {"Ga": {"effective_coordination_number": 3.86, "oxygen_bond_angstrom": 1.846, "share_of_its_oxygens_on_Si": 0.4, "share_of_its_oxygens_on_Hf": 0.47}, "Lu": {"effective_coordination_number": 5.96, "oxygen_bond_angstrom": 2.229, "share_of_its_oxygens_on_Si": 0.16, "share_of_its_oxygens_on_Hf": 0.79}}, "Si_O_Si_bridges": 43, "oxygens_on_one_Si": 10, "O_O_bonds": 0}, "structure_from_the_learned_potentials": {"cell_angstrom": [10.5, 10.5, 29.0], "elements": "O O Si O O O O O O Si Si Si Si O O Si O Si O O O Si Si O O Si O O Si O O O O Si O Si Si O O Si O O O O O O O O Si O O O Si O O O O Si Si Si Si O Si Si O O O O O Si O O Hf O O Hf O Hf Hf O O O Hf Hf O O Hf O Hf O Hf O O O Hf O Hf O O O O O Hf O O O O O O O O O O O O O O O O Hf O O Hf Hf O O O Hf O O Hf Hf O O O Hf O O Hf Hf O Hf Hf Hf O Lu Lu O O O O O Ga O O Ga O Lu O Ga O Lu Ga O", "tags": "11001001010010001110111011101010100111100110100101100101011000010011101021212121212121112222221211111221222211121111211111121122221122221221212211111111111111111111", "positions_angstrom": [[0.696, 4.624, 10.849], [4.307, 8.417, 10.008], [0.344, 5.976, 6.289], [9.718, 9.804, 5.477], [5.025, 2.866, 10.875], [4.152, 6.838, 7.976], [7.251, 0.693, 5.362], [8.462, 4.61, 11.364], [0.529, 8.757, 7.596], [6.963, 10.218, 11.415], [0.458, 9.596, 8.968], [3.5, 6.407, 6.549], [6.682, 4.232, 14.357], [6.832, 5.11, 6.839], [0.654, 3.058, 8.02], [5.507, 4.121, 6.707], [6.895, 10.408, 9.822], [8.911, 8.182, 11.016], [8.062, 5.724, 9.137], [6.113, 8.684, 7.981], [1.93, 2.435, 10.171], [4.876, 4.054, 9.794], [7.451, 5.65, 10.591], [4.323, 5.068, 6.092], [0.708, 0.706, 11.883], [1.484, 9.779, 11.812], [6.81, 0.518, 14.865], [5.189, 3.599, 8.215], [0.603, 2.116, 9.313], [5.562, 2.706, 5.835], [5.16, 4.491, 13.809], [8.28, 10.356, 7.565], [7.379, 2.939, 13.764], [6.818, 10.139, 8.248], [4.544, 0.043, 5.445], [2.19, 3.916, 10.863], [0.033, 1.53, 13.16], [5.699, 9.395, 11.957], [9.594, 8.861, 9.677], [5.759, 1.071, 5.999], [3.595, 9.379, 7.596], [4.32, 7.303, 12.615], [5.911, 5.204, 10.396], [9.48, 6.137, 7.218], [3.297, 0.373, 15.842], [8.721, 3.647, 7.569], [3.735, 7.748, 5.587], [1.475, 9.334, 10.24], [0.486, 8.895, 5.962], [9.763, 2.537, 10.155], [9.907, 7.287, 11.893], [1.92, 6.02, 6.766], [4.563, 8.34, 8.4], [6.991, 1.097, 12.209], [1.916, 9.595, 5.517], [3.336, 4.635, 9.932], [0.292, 7.362, 5.392], [4.362, 8.595, 11.62], [7.571, 1.334, 13.704], [8.717, 0.44, 6.093], [3.476, 9.358, 5.967], [0.119, 4.393, 5.81], [10.071, 3.192, 6.804], [9.849, 3.762, 11.254], [9.642, 1.796, 6.092], [0.574, 0.648, 8.592], [2.708, 3.767, 12.39], [3.084, 9.519, 12.186], [9.141, 0.931, 13.732], [8.234, 5.179, 7.706], [7.557, 7.224, 10.966], [5.866, 0.78, 7.595], [6.693, 5.945, 22.112], [6.646, 8.473, 19.716], [4.944, 7.058, 21.821], [5.58, 1.892, 19.12], [6.692, 4.572, 23.584], [4.768, 9.329, 19.57], [1.446, 3.281, 23.212], [3.628, 6.505, 15.451], [3.195, 4.572, 23.583], [2.959, 8.48, 19.407], [8.445, 8.532, 23.208], [5.299, 6.771, 14.376], [1.447, 9.787, 21.625], [9.817, 0.368, 16.899], [8.357, 4.682, 19.408], [4.043, 3.27, 18.882], [3.193, 5.945, 22.109], [3.194, 9.822, 23.584], [10.194, 0.698, 22.108], [10.194, 4.575, 23.585], [3.194, 2.131, 23.638], [6.694, 7.381, 23.637], [10.123, 8.942, 16.8], [1.446, 4.536, 21.628], [6.677, 7.354, 17.919], [1.311, 3.015, 18.532], [1.086, 1.455, 14.343], [6.733, 5.931, 20.004], [7.297, 5.727, 13.91], [8.442, 4.536, 21.629], [8.445, 3.281, 23.211], [10.188, 5.533, 19.948], [10.194, 2.133, 23.636], [3.193, 7.381, 23.634], [4.944, 1.81, 21.821], [10.194, 7.384, 23.636], [2.619, 3.123, 15.928], [0.895, 9.07, 13.175], [3.14, 5.672, 20.039], [8.443, 9.786, 21.624], [1.751, 5.733, 17.595], [9.816, 0.594, 19.975], [4.922, 6.33, 18.109], [3.971, 0.651, 19.706], [8.444, 7.061, 21.82], [9.45, 7.737, 15.229], [1.414, 6.598, 14.062], [5.224, 10.341, 15.832], [1.577, 0.433, 18.518], [5.097, 9.035, 17.572], [8.416, 5.832, 15.744], [6.694, 0.696, 22.111], [4.33, 1.705, 13.695], [6.826, 0.505, 19.916], [10.194, 9.824, 23.577], [1.445, 8.531, 23.208], [4.944, 9.783, 21.627], [1.446, 1.813, 21.821], [8.387, 9.585, 19.518], [10.338, 1.615, 18.342], [4.945, 4.534, 21.626], [6.695, 2.131, 23.637], [6.695, 9.822, 23.583], [4.945, 8.529, 23.21], [6.587, 3.536, 19.474], [8.444, 1.812, 21.82], [3.194, 0.696, 22.112], [1.448, 4.804, 19.316], [1.444, 7.061, 21.819], [4.976, 4.92, 19.511], [10.193, 5.947, 22.112], [4.945, 3.28, 23.21], [8.328, 9.458, 11.832], [1.642, 5.0, 15.479], [2.986, 1.802, 17.579], [9.06, 3.1, 18.544], [8.22, 5.991, 17.819], [5.29, 1.35, 17.313], [10.187, 3.043, 12.667], [4.757, 8.741, 14.736], [2.816, 1.8, 14.643], [10.066, 4.889, 15.576], [6.596, 7.188, 15.938], [4.439, 3.131, 12.589], [7.002, 4.331, 15.933], [2.61, 8.362, 14.368], [8.148, 8.838, 17.661], [10.408, 7.487, 13.596], [1.56, 8.509, 16.372], [3.111, 7.355, 17.426], [1.392, 9.479, 19.599], [10.326, 8.703, 18.951]]}, "structure_after_r2SCAN": {"cell_angstrom": [10.5, 10.5, 29.0], "elements": "O O Si O O O O O O Si Si Si Si O O Si O Si O O O Si Si O O Si O O Si O O O O Si O Si Si O O Si O O O O O O O O Si O O O Si O O O O Si Si Si Si O Si Si O O O O O Si O O Hf O O Hf O Hf Hf O O O Hf Hf O O Hf O Hf O Hf O O O Hf O Hf O O O O O Hf O O O O O O O O O O O O O O O O Hf O O Hf Hf O O O Hf O O Hf Hf O O O Hf O O Hf Hf O Hf Hf Hf O Lu Lu O O O O O Ga O O Ga O Lu O Ga O Lu Ga O", "tags": "11001001010010001110111011101010100111100110100101100101011000010011101021212121212121112222221211111221222211121111211111121122221122221221212211111111111111111111", "positions_angstrom": [[0.955, 4.609, 10.958], [4.437, 8.497, 10.01], [0.344, 5.976, 6.289], [9.718, 9.804, 5.477], [5.191, 2.673, 10.802], [4.152, 6.838, 7.976], [7.251, 0.693, 5.362], [8.687, 4.693, 11.421], [0.529, 8.757, 7.596], [7.132, 10.447, 11.388], [0.458, 9.596, 8.968], [3.5, 6.407, 6.549], [6.919, 4.334, 14.367], [6.832, 5.11, 6.839], [0.654, 3.058, 8.02], [5.507, 4.121, 6.707], [6.997, 10.48, 9.799], [8.918, 8.217, 11.026], [8.113, 5.692, 9.157], [6.113, 8.684, 7.981], [2.067, 2.417, 10.068], [5.032, 3.958, 9.827], [7.581, 5.632, 10.64], [4.323, 5.068, 6.092], [0.806, 0.783, 11.662], [1.602, 9.878, 11.631], [7.116, 0.533, 14.602], [5.189, 3.599, 8.215], [0.676, 2.118, 9.303], [5.562, 2.706, 5.835], [5.446, 4.257, 13.706], [8.28, 10.356, 7.565], [7.833, 3.065, 13.962], [6.818, 10.139, 8.248], [4.544, 0.043, 5.445], [2.389, 3.789, 10.922], [0.298, 1.538, 13.045], [5.753, 9.834, 11.96], [9.612, 8.919, 9.71], [5.759, 1.071, 5.999], [3.595, 9.379, 7.596], [4.567, 7.653, 12.639], [6.082, 5.05, 10.5], [9.48, 6.137, 7.218], [3.463, 0.875, 16.032], [8.721, 3.647, 7.569], [3.735, 7.748, 5.587], [1.576, 9.299, 10.127], [0.486, 8.895, 5.962], [9.898, 2.613, 10.2], [9.932, 7.3, 11.857], [1.92, 6.02, 6.766], [4.563, 8.34, 8.4], [7.384, 1.374, 12.092], [1.916, 9.595, 5.517], [3.537, 4.585, 10.087], [0.292, 7.362, 5.392], [4.542, 8.878, 11.559], [7.947, 1.487, 13.626], [8.717, 0.44, 6.093], [3.476, 9.358, 5.967], [0.119, 4.393, 5.81], [10.071, 3.192, 6.804], [10.055, 3.818, 11.301], [9.642, 1.796, 6.092], [0.574, 0.648, 8.592], [2.945, 3.41, 12.408], [3.201, 9.738, 12.041], [9.456, 0.914, 13.682], [8.234, 5.179, 7.706], [7.584, 7.233, 10.963], [5.866, 0.78, 7.595], [7.079, 6.683, 21.86], [7.093, 9.183, 19.528], [5.331, 7.796, 21.569], [6.27, 2.609, 18.46], [7.078, 5.31, 23.332], [5.258, 10.101, 19.286], [1.832, 4.019, 22.96], [3.907, 6.643, 15.276], [3.581, 5.31, 23.331], [3.43, 9.244, 19.11], [8.831, 9.27, 22.956], [5.578, 7.11, 14.382], [1.833, 10.525, 21.373], [10.272, 0.948, 16.803], [8.763, 5.341, 19.211], [4.687, 3.96, 18.363], [3.579, 6.683, 21.857], [3.58, 10.56, 23.332], [10.58, 1.436, 21.856], [10.58, 5.313, 23.333], [3.581, 2.869, 23.387], [7.081, 8.119, 23.385], [10.48, 9.49, 16.511], [1.832, 5.274, 21.376], [7.082, 7.992, 17.764], [1.739, 3.817, 18.26], [1.431, 1.266, 14.116], [7.126, 6.654, 19.741], [7.396, 5.875, 13.835], [8.829, 5.274, 21.377], [8.831, 4.019, 22.96], [10.556, 6.291, 19.729], [10.581, 2.871, 23.384], [3.58, 8.119, 23.382], [5.331, 2.548, 21.569], [10.581, 8.122, 23.384], [2.745, 3.498, 15.646], [1.008, 9.152, 12.951], [3.559, 6.3, 19.823], [8.829, 10.524, 21.372], [2.185, 6.556, 17.44], [10.216, 1.288, 19.747], [5.299, 6.992, 17.881], [4.671, 1.471, 19.176], [8.83, 7.799, 21.568], [9.706, 8.055, 15.106], [1.585, 6.732, 13.884], [5.351, 10.909, 15.464], [2.032, 1.27, 18.603], [5.578, 9.636, 17.368], [8.637, 6.177, 15.605], [7.08, 1.434, 21.859], [4.587, 1.584, 13.801], [7.293, 1.222, 19.564], [10.58, 10.562, 23.326], [1.832, 9.269, 22.956], [5.33, 10.521, 21.375], [1.832, 2.551, 21.569], [8.819, 10.295, 19.246], [10.796, 2.314, 18.129], [5.331, 5.272, 21.374], [7.081, 2.869, 23.385], [7.081, 10.56, 23.331], [5.331, 9.267, 22.958], [7.03, 4.232, 19.334], [8.83, 2.55, 21.568], [3.58, 1.434, 21.86], [1.822, 5.596, 19.082], [1.83, 7.799, 21.567], [5.384, 5.57, 19.251], [10.58, 6.685, 21.86], [5.331, 4.018, 22.958], [8.346, 9.49, 11.86], [1.911, 5.437, 15.529], [3.416, 2.463, 17.457], [9.442, 3.716, 18.402], [8.575, 6.565, 17.606], [5.836, 1.984, 16.707], [10.412, 3.074, 12.704], [4.73, 8.985, 14.967], [2.95, 2.046, 14.57], [10.304, 5.248, 15.579], [6.943, 7.636, 15.763], [4.768, 2.956, 12.555], [7.202, 4.652, 15.94], [2.779, 8.467, 14.026], [8.579, 9.402, 17.448], [10.55, 7.622, 13.485], [1.841, 8.959, 16.004], [3.662, 8.172, 17.009], [1.821, 10.133, 19.352], [10.791, 9.364, 18.668]]}, "run_times": ["melt and quench of 2 cells with the learned potential PET-MAD, 64 runs (164 atoms): 2,019 to 6,539 s each on 4 vCPUs (AMD EPYC, Intel Xeon).", "r²SCAN relaxation, 128 runs (164 atoms): 152 to 1,283 s each on 16 vCPUs (AMD EPYC, Intel Xeon).", "HSE06 single point, 3 runs (164 atoms): 629 to 732 s each on 16 vCPUs (AMD EPYC)."]}